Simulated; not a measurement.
{"formula": "NbNiIrAl", "space_group": "I-4m2", "property": "Bader charges", "method": {"name": "r²SCAN, with Bader's analysis of the density", "program": "our DFT code", "known_error": "In our tests on over 100 crystals, our DFT code's and VASP's mean charges of an element differed by 0.01 e in the median, and by about 0.3 e at most, in perchlorates, where our DFT code's match a calculation with all the electrons."}, "notes": ["A Bader charge is not an oxidation state: in a salt it's usually smaller, and in an alloy it also counts how the atoms share the space.", "Our own script averages the atoms' charges, and gives any maximum of the density on a bond between two like atoms of a non-metal or metalloid to those atoms.", "Electrons between the atoms, as in an electride, count as an atom's unless the density has a maximum there.", "The values leave out spin–orbit coupling.", "The remaining notes are on the crystal's structure and ground state.", "r²SCAN can give a metal moments that are too large, or that the real one lacks, and can choose the wrong order."], "values": {"mean_charges_e": {"Nb": 1.29, "Ni": -0.49, "Ir": -2.58, "Al": 1.78}, "mean_basin_volumes_Å3": {"Nb": 12.7, "Ni": 13.4, "Ir": 24.6, "Al": 6.5}}, "structure": {"cell": {"a": 4.077, "c": 6.885}, "sites": [["Nb", "2a", 0, 0, 0], ["Ni", "2c", 0, 0.5, 0.25], ["Ir", "2d", 0, 0.5, 0.75], ["Al", "2b", 0, 0, 0.5]], "relaxed_in": "r²SCAN", "starting_structure": "a calculated one from the Alexandria database"}, "ground_state": {"method": "r²SCAN", "program": "our DFT code", "energy_above_hull_meV_per_atom": 56, "magnetic_order": "ferromagnetic"}, "run_times": {"this_property": ["Our DFT code, r²SCAN single point with Bader charges (4 atoms, 3,888 k-points, spin-polarised): 1.8 min on 4 vCPUs (Intel Xeon)."]}}